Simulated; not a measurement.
{"film": "amorphous In–Zn oxide (In:Zn = 2:1)", "defect": "one added H", "series": "Added H atoms in amorphous In–Zn oxide (In:Zn = 2:1), from site to site", "method": "Plane-wave PAW DFT in our DFT code, at the one k-point (¼, ¼, ¼) and at the film's own fixed lattice. r²SCAN found the structures, with the middle of a smooth cutoff at 330 eV in the searches and then at 540 eV. HSE06, DD-PBE0 and HISS are single points at those structures, at 510 eV. DD-PBE0 has 1/ε∞ = 0.246 of exact exchange, by the film's calculated ε∞, and HISS is a double range-separated hybrid. An even number of electrons was relaxed without spin, and then tested for a lower magnetic state in r²SCAN, but in the hybrids only at saddles with a narrow gap. \"HSE06, relaxed\" is no single point, but has each structure converged again in HSE06. At each charge DFT relaxed starting structures about the site, and for a full shell that stayed there a learned potential proposed more. The lowest form at the site was taken, which needn't be the lowest in the cell. Where hops were searched, it then settled, step by step, into any lower minimum that it reaches with its electrons kept, either over less than 0.2 eV or, if that minimum is no hop away, by a way no higher than its lowest hop. Values are for the settled form unless they say otherwise. H was searched throughout one sphere, of radius 3.5 Å about an O, so its forms lie at different places. At +1 it's a hydroxyl. At −1 it was searched as H⁻ on metal, and separately as a hydroxyl beside two electrons that metals trap within 4.2 Å of the H, and a level takes the lower of those in each method unless it says otherwise. That second search mostly began by drawing two metals together as the O between them made way. It had no learned potential, hops or settling, so how fast its form arises is unknown, and charge 0 wasn't started from it. A formation energy has the Fermi level at the conduction edge, counts O from ½O₂ and H from ½H₂ at rest, and has Kumagai and Oba's correction for a charge's images. A level (q/q′) is the Fermi level at which those charges tie. Levels are counted from the same method's conduction edge in the perfect cell, with its atoms at rest, so a negative one is in the gap and a positive one in the band. That edge is at Γ, from a 2×2×2 mesh. Electrons that spread over more than a quarter of the atoms are the band's, and give no value. Atoms' shares and charges, lengths and harmonic wavenumbers are r²SCAN's. A free energy adds the ideal gas and three modes for each atom that comes or goes, and no other change in the film's vibrations or edges. To see whether the glass itself had relaxed, each full shell's form was undone, with any missing O put back in the best of up to 25 holes. A form one hop away wasn't, and may include such a gain. It's the end of one of the lowest few hops, and others may end lower. In, Ga and Zn count as bonded to O within 2.65, 2.35 and 2.5 Å, and to H within 2.45, 2.2 and 2.25. A bond to O is broken or made if it passes that by 0.15 Å on both sides. Coordinates are in Å from the O, the vacant site, the H or the middle of two H.", "film's_making": "The film is modelled by 8 cubic, periodic and stoichiometric cells of 168 atoms, with no surface and no hydrogen of their own. A learned potential cooled each from a melt, at 30 K/ps from 1,900 to 700 K, at no pressure. Most compositions were cooled more slowly, but those like this one then tend to crystallise. r²SCAN relaxed the cells to zero pressure, though a cube keeps a shear stress of about 1 GPa, and aged them: it put a vacancy (neutral, and +2) or a proton at each O, or a hydride beside each metal atom, relaxed, undid that and relaxed again, and kept any form that was over 0.04 eV lower with no O–O or metal–metal bond. A wider search can still find lower ones. A sputtered or ALD film isn't made so, and its structure may differ.", "known_errors": "At 34 sites r²SCAN's search was repeated with twice the effort and another seed. Of their 60 forms, 49 kept their energy within 0.05 eV. Seven came out lower, by up to 0.4 eV (about 30% of r²SCAN's gap), and four higher, by up to 0.75. Forms in five compositions were relaxed again in cells eight times as large, in r²SCAN at the lower cutoff and with no new search. Some bare vacancies then gave their electrons to the band, and fell by 0.4 to 1.5 eV (30% of r²SCAN's gap or more), so the small cell can hold forms that a film wouldn't. They were all three neutral ones whose filled level lay within 0.3 eV of the conduction edge, three of 13 from there to 0.7, and seven of nine at +1 within 0.6, but none of 13 deeper forms. With electrons kept at the defect, 39 levels moved by 0.05 eV (root mean square; 4% of that gap), and 81 formation energies by 0.06, but 20 others, in which more than five atoms move over 0.5 Å, by 0.18 (15%). At the same structures, 16 r²SCAN levels differed in VASP by 0.04 eV, and 40 formation energies by 0.07 (root mean squares; 3 and 5% of the gap). From each method's conduction edge, 29 levels lay on average 0.57 eV higher in r²SCAN than in the RPA with G₀W₀'s edge, and 0.40 higher in HSE06 (19 and 14% of G₀W₀'s gap). DD-PBE0's and HISS's differed from the RPA's by 2 and 5% of it (root mean squares), though their gaps are 17% wider. Those tests were made before the hydroxyl was searched at −1. With about twice the starts its energy stayed within 0.05 eV at 17 of 24 sites, fell at six, by up to 0.3 eV (about 25% of r²SCAN's gap), and rose at one, by 0.4. A site then also starts from the whole cell's other minima, which lowered about one in eight, by a median of 0.3 eV and up to 1.2. Others may be missed by as much. In cells eight times as large, 20 forms with two electrons trapped beside one H were relaxed again too. Five of the nine whose filled level lay over r²SCAN's conduction edge or within 0.3 eV of it gave them to the band, but none of 11 deeper ones. With their electrons kept, their levels moved by 0.05 eV (root mean square; 3% of r²SCAN's gap). With the hydroxyl, 13 r²SCAN levels differed in VASP by 0.02 eV (2% of the gap), and 11 lay on average 0.57 eV over the RPA's, HSE06's 0.36 over, DD-PBE0's 0.04 under and HISS's 0.06 over (19, 12, 1 and 2% of G₀W₀'s gap). The correction for images puts its whole charge at the H, which by a model of two point charges lowers its level by about 0.02 eV.", "lab_check": "We found no measured thermodynamic level or formation energy of this defect in an amorphous film, so those and their trends with composition are unchecked. r²SCAN and HSE06 make H a shallow donor in crystalline ZnO, In₂O₃ and β-Ga₂O₃, as H or muonium is observed to be, while DD-PBE0 and HISS put its (+1/−1) level 0.3 eV under β-Ga₂O₃'s conduction edge. In dense amorphous InGaZnO₄ each method makes the lowest H⁺ stabler than the lowest H⁻ up to the conduction edge, in all eight cells, and in HSE06 no neutral atom was stable at any of 58 sites, as measured carriers and muons imply. A hydroxyl beside two trapped electrons, which was searched after that check, is stabler than the cell's lowest H⁺ at the edge in one of them in DD-PBE0 and HISS, and in none in r²SCAN or HSE06. With no bar set, H⁻'s filled level there (at the 50 or so sites where it stood out from the valence band) was on average 27% shallower in HSE06 than a measured state that grows with H but may be OH's, and 3 to 6% deeper in HISS and DD-PBE0. Five of hydrogen's harmonic wavenumbers in crystalline ZnO and In₂O₃ were 5.3% from measured ones in r²SCAN (root mean square, with the stretches' anharmonicity taken out), which just misses our bar of 5%. HSE06's gap of amorphous InGaZnO₄ is 21% under measured ones, and DD-PBE0's and HISS's are 8 to 9% over.", "cell": {"atoms": "In48 Zn24 O96", "side_Å": 13.08, "film's_density_g/cm³": 6.48}, "site": "cell 8, site 97, an O that was chosen at random, apart from its cell's others", "cell's_gap_eV": {"r²SCAN": 0.83, "HSE06": 1.89, "DD-PBE0": 2.54, "HISS": 2.77, "HSE06, relaxed": 1.99}, "calculated_static_permittivity_in_the_correction": 14.2, "charges": [{"charge": "+1", "starting_structures": "51, of which 14 went to another place or bonding", "hydrogen_is": "a hydroxyl", "hydrogen": [{"nearest_O_Å": 1.006, "next_O_Å": 1.65, "between_those_O_Å": 2.66, "nearest_O's_metals": "Zn at 1.99 Å (4 O), Zn at 2.13 Å (4 O), In at 2.22 Å (5 O)", "Bader_charge_e": 0.62}], "from_the_chosen_site_Å": 1.93, "film's_change": {"furthest_move": "In by 1.67 Å", "move_over_0.5_Å": "1 In, 2 O and 1 Zn", "bonds_broken": "3 In–O and 2 Zn–O", "bonds_made": "1 In–O and 2 Zn–O"}, "atoms_within_3.5_Å_xyz": "H 0.00 0.00 0.00; O -0.79 0.01 -0.63; O 1.33 -0.05 0.99; Zn 0.05 -0.27 -2.41; Zn -1.62 -1.93 -0.32; O -1.15 -1.76 1.64; In -1.81 1.94 -0.23; O -0.96 1.82 1.80; O 1.74 -1.08 -1.99; In 2.84 -0.63 -0.31; In 0.92 -1.85 2.12; In 1.05 1.46 2.39; Zn -1.91 -0.05 2.37; O 2.01 -2.70 0.35", "H's_wavenumbers_cm⁻¹": [2916, 1193, 1109], "formation_energy_eV": {"r²SCAN": -1.29, "HSE06": -1.02, "DD-PBE0": -0.74, "HISS": -0.46, "HSE06, relaxed": -0.98}, "of_which_the_images'_correction_in_r²SCAN_eV": 0.06, "to_add_for_a_free_energy_eV": {"for its H, against 0.05 bar of H₂": {"100 °C": 0.44}}}, {"charge": "0", "searched_without": "any start from the hydroxyl beside trapped electrons, which with one electron may be a form too, and the lowest", "starting_structures": "2, of which 1 trapped their charge elsewhere in the film and 1 gave electrons to the conduction band", "no_form": "r²SCAN found none here, and the hybrids weren't tried."}, {"charge": "−1", "searched_as": "H⁻ on metal", "starting_structures": "45, of which 6 went to another place or bonding and 11 gave electrons to the conduction band", "hydrogen_is": "H on metal", "hydrogen": [{"nearest_O_Å": 2.673, "its_metals": "Zn at 1.59 Å (4 O), Zn at 2.25 Å (5 O)", "Bader_charge_e": -0.43}], "from_the_chosen_site_Å": 3.07, "film's_change": {"furthest_move": "In by 1.26 Å", "move_over_0.5_Å": "1 In and 1 O", "bonds_broken": "1 In–O and 1 Zn–O", "bonds_made": "2 In–O"}, "atoms_within_3.5_Å_xyz": "H 0.00 0.00 0.00; Zn 0.90 0.95 0.90; Zn 0.64 -1.07 -1.87; O 2.20 -1.44 -0.45; Zn -1.82 1.05 -1.73; O -1.27 -0.70 -2.31; In 0.92 -2.46 1.00; Zn -1.84 -2.12 -1.08; Zn -1.47 2.27 1.32; O -0.25 1.41 2.67; O -0.20 -2.96 -0.65; O -2.70 1.43 0.03; O -0.44 -1.89 2.43; O 0.03 3.09 0.40; O 2.64 1.83 0.10; O 1.80 0.37 -2.67; O 2.16 0.23 2.44", "H's_wavenumbers_cm⁻¹": [1632, 632, 505], "highest_filled_Kohn–Sham_level_with_over_8%_on_H,_where_near_or_over_the_valence_edge_eV": {"HSE06": -1.82, "DD-PBE0": -2.47, "HISS": -2.59, "HSE06, relaxed": -1.9}, "formation_energy_eV": {"r²SCAN": 1.0, "HSE06": 0.99, "DD-PBE0": 0.69, "HISS": 0.71, "HSE06, relaxed": 0.96}, "of_which_the_images'_correction_in_r²SCAN_eV": 0.09, "to_add_for_a_free_energy_eV": {"for its H, against 0.05 bar of H₂": {"100 °C": 0.28}}}, {"charge": "−1", "searched_as": "a hydroxyl beside two trapped electrons", "starting_structures": "94, of which 70 gave electrons to the conduction band, 9 went to another place or bonding and 7 trapped their charge elsewhere in the film", "hydrogen_is": "a hydroxyl", "hydrogen": [{"nearest_O_Å": 0.972, "next_O_Å": 2.11, "between_those_O_Å": 2.95, "nearest_O's_metals": "Zn at 1.90 Å (4 O), Zn at 2.18 Å (5 O), Zn at 2.30 Å (5 O)", "Bader_charge_e": 0.57}], "trapped_electrons": {"of_the_highest_filled_level": "Zn with 3 O has 15% (and gains 0.41 e), In with 4 O has 11% (and gains 0.41 e), In with 4 O has 8% (and gains 0.31 e)", "closest_of_those_metals": "Zn–In at 2.92 Å, against 3.24 in the perfect film"}, "from_the_chosen_site_Å": 2.19, "film's_change": {"furthest_move": "O by 3.57 Å", "move_over_0.5_Å": "2 O", "bonds_broken": "2 In–O and 2 Zn–O", "bonds_made": "3 Zn–O"}, "atoms_within_3.5_Å_xyz": "H 0.00 0.00 0.00; O 0.29 0.81 -0.44; O 0.49 -1.38 1.51; Zn 2.14 1.02 -0.06; O -2.09 -1.49 -0.41; Zn -0.47 2.59 0.56; Zn -0.70 -1.89 -1.85; In 1.73 -2.18 0.00; In -0.06 0.11 2.87; Zn -0.83 1.46 -2.34; O -1.98 2.04 -0.75; In -2.92 0.46 0.27; O 0.60 1.99 2.20; O 2.73 -0.63 -1.15; O -2.08 0.31 2.25; O -0.37 -0.34 -3.04; Zn 1.56 -0.53 -2.78", "H's_wavenumbers_cm⁻¹": [3600, 901, 736], "trapped_electrons'_Kohn–Sham_level_eV": {"r²SCAN": -0.09, "HSE06": -0.57, "DD-PBE0": -1.18, "HISS": -1.0, "HSE06, relaxed": -0.66}, "formation_energy_eV": {"r²SCAN": 1.53, "HSE06": 1.47, "DD-PBE0": 1.18, "HISS": 1.46, "HSE06, relaxed": 1.42}, "of_which_the_images'_correction_in_r²SCAN_eV": 0.09, "to_add_for_a_free_energy_eV": {"for its H, against 0.05 bar of H₂": {"100 °C": 0.44}}, "relaxed_at_+1,_in_r²SCAN_at_the_lower_cutoff": {"over_the_form_given_at_+1_eV": 0.59, "film's_furthest_atom_from_its_first_place_Å": 2.34}}], "level_(+1/−1)_from_the_conduction_edge_eV": {"r²SCAN": 1.14, "HSE06": 1.01, "DD-PBE0": 0.71, "HISS": 0.59, "HSE06, relaxed": 0.97}, "that_level_with_each_form_at_−1_eV": {"searched as H⁻ on metal": {"r²SCAN": 1.14, "HSE06": 1.01, "DD-PBE0": 0.71, "HISS": 0.59, "HSE06, relaxed": 0.97}, "searched as a hydroxyl beside two trapped electrons": {"r²SCAN": 1.41, "HSE06": 1.24, "DD-PBE0": 0.96, "HISS": 0.96, "HSE06, relaxed": 1.2}}, "stable_charge_at_the_conduction_edge,_before_any_hop": {"r²SCAN": "+1", "HSE06": "+1", "DD-PBE0": "+1", "HISS": "+1", "HSE06, relaxed": "+1"}, "those_methods_agree_on_it": true, "notes": ["At charge +1, the film doesn't go back once the defect is undone, but in r²SCAN stays 0.45 eV over where it began.", "In the first form at −1, the film doesn't go back once the defect is undone, but in r²SCAN stays 0.38 eV over where it began.", "In the second form at −1, in r²SCAN, the highest filled level lies over the conduction edge or within 0.3 eV of it, so in a larger cell the band may take its electrons.", "In the second form at −1, a start whose charge was trapped further off, and so doesn't count as this defect's, lay 0.2 eV lower in the search.", "In the second form at −1, the film doesn't go back once the defect is undone, but in r²SCAN stays 0.85 eV over where it began."], "note_on_the_runs": "A run of rough relaxations has up to four, with the time of all and the steps of the longest.", "run_times": ["rough r²SCAN relaxations of a search, in our DFT code, 49 runs (168 to 169 atoms): 63 to 2,117 s each on 4 vCPUs (AMD EPYC, Intel Xeon).", "relaxations with a learned potential, and not DFT, 2 runs (169 atoms): 8 to 11 s each on one shared H100.", "rough r²SCAN relaxations of a search, in our DFT code, 9 runs (168 to 169 atoms): 35 to 263 s each on 8 vCPUs (AMD EPYC).", "r²SCAN relaxation and single point, in our DFT code, 7 runs (168 to 169 atoms): 179 to 608 s each on 8 vCPUs (AMD EPYC, Intel Xeon).", "single points in HSE06, DD-PBE0, HISS, with the search for lower states, in our DFT code (169 atoms): 53 s on one H100.", "HSE06 relaxation and single point, in our DFT code (169 atoms): 25 s on one H100.", "r²SCAN force constants by finite differences, in our DFT code, 3 runs (169 atoms): 326 to 1,091 s each on 8 vCPUs (Intel Xeon).", "single points in HSE06, DD-PBE0, HISS, with the search for lower states, in our DFT code, 2 runs (168 to 169 atoms): 45 to 52 s each on one H200.", "HSE06 relaxation and single point, in our DFT code, 2 runs (168 to 169 atoms): 20 to 25 s each on one H200.", "the molecule H₂ in each method, in our DFT code (2 atoms): 141 s on 8 vCPUs (AMD EPYC).", "single points in HSE06, DD-PBE0, HISS, with the search for lower states, in our DFT code (169 atoms): 768 s on 16 vCPUs (AMD EPYC).", "HSE06 relaxation and single point, in our DFT code (169 atoms): 596 s on 16 vCPUs (Intel Xeon).", "single points in r²SCAN, HSE06, DD-PBE0, HISS, with the search for lower states, in our DFT code (168 atoms): 125 s on one H200.", "single points in HSE06, with the search for lower states, in our DFT code (168 atoms): 38 s on one H200."]}